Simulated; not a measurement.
{"formula": "TaNi4Pt", "space_group": "F-43m", "property": "plasma frequency and Fermi velocity", "method": {"name": "r²SCAN", "program": "The DFT code and BoltzTraP2 26.3.1", "known_error": "In our tests on 28 metals, its plasma frequencies missed the measured ones by 13% in the median and were mostly too high, most of all in the magnets Fe and FeSn, at 1.7 and 2.6 times the measured."}, "notes": ["BoltzTraP2 interpolated the bands from 104 irreducible k-points. The sums over the Fermi surface are at 300 K, without spin–orbit coupling. The plasma frequency is Drude's, unscreened. All electrons are taken to have one mean free path λ, which isn't calculated. Correlations that make electrons heavier are left out.", "These are the figures of the magnetic order that is given, and can change much with that order."], "caution": "The crystal's structure or ground state is in some doubt; see the notes after the results.", "values": {"plasma_frequency_eV": 3.28, "rms_fermi_velocity_1e5_m_per_s": 3.02, "resistivity_times_mean_free_path_1e-16_ohm_m2": 14.7, "spin_polarisation_of_current_percent": -24}, "structure": {"cell": {"a": 6.621}, "sites": [["Ta", "4a", 0, 0, 0], ["Ni", "16e", 0.6248, 0.6248, 0.6248], ["Pt", "4c", 0.25, 0.25, 0.25]], "relaxed_in": "r²SCAN", "starting_structure": "a calculated one from the Alexandria database"}, "ground_state": {"method": "r²SCAN", "program": "dft", "energy_above_hull_meV_per_atom": 0, "magnetic_order": "ferromagnetic", "kind_of_order_is_decided_in_this_method": false}, "notes_on_the_results": {"notes": ["The mean plasma frequency is 2.03 eV for the majority spin and 2.58 eV for the minority spin, which add in squares. In these sums the two spins have 0.24 and 0.30 states per eV and atom, with root-mean-square velocities of 2.80 and 3.19 × 10⁵ m/s. With one relaxation time, the current's spin polarisation is 24%, in favour of the minority spin.", "The remaining notes are on the crystal's structure and ground state.", "The magnetic order is undecided, since the lowest states are too close to rank with confidence. DFT often gives a metal weak moments that the real one lacks, so this one's may not be real."]}, "run_times": {"this_property": ["r²SCAN single point with band energies, 2 runs (6 atoms, 12×12×12 k-mesh, spin-polarised): 23 s (bands at 45 k-points) and 28 s (bands at 104 k-points) on 4 vCPUs (AMD EPYC).", "r²SCAN single point with band energies (6 atoms, 12×12×12 k-mesh, bands at 320 k-points, spin-polarised): 25 s on 16 vCPUs (AMD EPYC).", "BoltzTraP2, band interpolation and Boltzmann transport, 2 runs (6 atoms, 13 bands): 8 s (45 irreducible k-points) and 8 s (104 irreducible k-points) on 4 vCPUs (AMD EPYC).", "Together these used 11 vCPU-minutes."]}}